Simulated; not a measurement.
{"formula": "Ca2NiZn2", "space_group": "Ibam", "property": "electric field gradients and quadrupole couplings", "method": {"name": "r²SCAN", "program": "our DFT code", "known_error": "In our tests on 74 crystals, 83 quadrupole couplings of various elements lay typically 10% from the measured ones, and within 25% four times in five, though small ones can be far off."}, "notes": ["The gradients are for atoms at rest. Vzz is the tensor's principal value of largest size. A coupling is the size of eQVzz/h, for the isotope's tabulated quadrupole moment Q (Stone, IAEA, INDC(NDS)-0833, 2021).", "The gradient at Ni is less sure than the known error says. In our repeats of gradients over 0.3 × 10²¹ V/m² that passed our other checks, our DFT code's and VASP's sizes differed by over a quarter at 17 of 48 sites of Ni and 12 of 44 of Ir, against 4% of all others."], "caution": "Some of these results are doubtful; see the notes after them.", "values": {"sites": {"Ca": {"Vzz_1e21_V_per_m2": 1.75, "asymmetry": 0.81, "isotope": "43Ca", "quadrupole_coupling_size_MHz": 1.73, "highest_NQR_line_MHz": 0.345}, "Ni": {"Vzz_1e21_V_per_m2": -3.37, "asymmetry": 0.06, "isotope": "61Ni", "quadrupole_coupling_size_MHz": 13.2, "highest_NQR_line_MHz": 6.61}, "Zn": {"Vzz_1e21_V_per_m2": 6.56, "asymmetry": 0.7, "Vzz_axis": "at 89° to its shortest bond (to Ni)", "isotope": "67Zn", "quadrupole_coupling_size_MHz": 19.4, "highest_NQR_line_MHz": 5.38}}}, "structure": {"cell": {"a": 6.323, "b": 12.53, "c": 5.978}, "sites": [["Ca", "8j", 0.2041, 0.3579, 0], ["Ni", "4a", 0, 0, 0.25], ["Zn", "8j", 0.2029, 0.1062, 0]], "relaxed_in": "r²SCAN", "starting_structure": "a calculated one from the Alexandria database"}, "ground_state": {"method": "r²SCAN", "program": "our DFT code", "energy_above_hull_meV_per_atom": 67, "magnetic_order": "none"}, "notes_on_the_results": {"notes": ["At Ca and Ni, a coarser mesh of k-points may change the gradient by up to a quarter, or by 0.04 × 10²¹ V/m² where it is small.", "Where the asymmetry is near 1, Vzz's sign and axis say little.", "The remaining notes are on the crystal's structure and ground state.", "Another structure of this formula, one from Alexandria in space group C2/m, lies 57 meV per atom below the crystal."]}, "run_times": {"this_property": ["Our DFT code, r²SCAN single point with electric field gradients, 2 runs (10 atoms): 19 s (864 k-points) and 87 s (2,000 k-points) on 16 vCPUs (Intel Xeon)."]}}